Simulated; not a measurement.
{"formula": "ThOTe", "space_group": "P4/nmm", "property": "the band gap in the modified Becke–Johnson potential, a semilocal stand-in for a hybrid", "method": {"name": "the mBJ potential, starting from the crystal as relaxed in r²SCAN", "program": "VASP 6.6.1", "run_in": "mBJ", "in_general": "Tran and Blaha's potential (2009) is made for gaps. It is self-consistent on the ground state's structure and magnetic order, without spin–orbit coupling. In our tests against measured gaps, it erred by 0.2 eV without bias for 29 common s–p semiconductors, where r²SCAN was 0.55 too low. mBJ averaged 0.7 too low for wide-gap insulators, 0.4 for empty d shells and 1.3 for copper(I). Open d shells can be far off. VASP gives the potential and its levels, and our own scripts find the band edges.", "caveats": ["The authors of mBJ fitted its two parameters to the measured band gaps of 23 solids, and this crystal may have been among them."]}, "structure": {"origin_choice": 2, "cell": {"a": 4.041, "c": 8.969}, "sites": [["Th", "2c", 0.25, 0.25, 0.1466], ["O", "2a", 0.75, 0.25, 0], ["Te", "2c", 0.25, 0.25, 0.6724]], "relaxed_in": "r²SCAN", "starting_structure": "a measured one from the Crystallography Open Database"}, "values": {"band_gap_in_mBJ_in_eV": 1.14, "excess_of_the_least_direct_gap_over_the_band_gap_in_mBJ_in_eV": 0}, "notes_on_the_results": {"notes": ["Band gap in mBJ, by VASP, on the structure that r²SCAN gave: 1.14 eV, direct, at Γ.", "The potential's strength c, which follows from the cell's mean of |∇ρ|/ρ, is 1.24. Becke and Johnson's own potential has c = 1.", "Band gap in r²SCAN itself, by our DFT code in the ground state: 1.10 eV, direct, at Γ."]}, "run_times": {"this_calculation": ["VASP, mBJ ground state and band-edge search (6 atoms, 64 k-points): 62 s on 16 vCPUs (Intel Xeon)."]}}